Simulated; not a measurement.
{"formula": "Tl2ZrSi3O9", "space_group": "P6_3/m", "property": "electric field gradients and quadrupole couplings", "method": {"name": "r²SCAN", "program": "dft", "known_error": "In our tests on 74 crystals, 83 quadrupole couplings of various elements lay typically 10% from the measured ones, and within 25% four times in five, though small ones can be far off."}, "notes": ["The gradients are for atoms at rest. Vzz is the tensor's principal value of largest size. A coupling is the size of eQVzz/h, for the isotope's tabulated quadrupole moment Q (Stone, IAEA, INDC(NDS)-0833, 2021). A site's number counts its element's sites in the structure's order.", "Spin–orbit coupling is left out, which can move the gradients at and beside Tl. In our tests it moved some heavy elements' by next to nothing, and Bi's in Bi₂Se₃ by over half.", "We haven't compared a gradient at Tl with measurement, so the known error doesn't cover it.", "The remaining notes are on the crystal's structure and ground state.", "The gap in r²SCAN is typically 20 to 30% too narrow, by our tests.", "With spin–orbit coupling a gap in r²SCAN is usually too narrow, so it needn't be nearer the real one than the gap without."], "caution": "Some of these results are doubtful; see the notes after them.", "values": {"sites": {"Tl": {"Vzz_1e21_V_per_m2": 9.49, "asymmetry": 0.0}, "Zr": {"Vzz_1e21_V_per_m2": -1.97, "asymmetry": 0.0, "isotope": "91Zr", "quadrupole_coupling_size_MHz": 8.38, "highest_NQR_line_MHz": 2.51}, "Si": {"Vzz_1e21_V_per_m2": 3.1, "asymmetry": 0.84}, "O1": {"Vzz_1e21_V_per_m2": 7.66, "asymmetry": 0.38, "Vzz_axis": "at right angles to c", "isotope": "17O", "quadrupole_coupling_size_MHz": 4.74, "highest_NQR_line_MHz": 1.38}, "O2": {"Vzz_1e21_V_per_m2": 4.58, "asymmetry": 0.1, "Vzz_axis": "towards a neighbouring Si", "isotope": "17O", "quadrupole_coupling_size_MHz": 2.84, "highest_NQR_line_MHz": 0.849}}}, "structure": {"cell": {"a": 7.02, "c": 10.248}, "sites": [["Tl", "4f", "1/3", "2/3", 0.06], ["Zr", "2b", 0, 0, 0], ["Si", "6h", 0.388, 0.1306, 0.25], ["O", "6h", 0.4901, 0.3987, 0.25], ["O", "12i", 0.0252, 0.7703, 0.6175]], "relaxed_in": "r²SCAN", "starting_structure": "a guess, made by putting other elements into another crystal's structure, and relaxing or resizing it with learned potentials"}, "ground_state": {"method": "r²SCAN", "program": "dft", "energy_above_hull_meV_per_atom": 0, "magnetic_order": "none"}, "notes_on_the_results": {"notes": ["By Löwdin's projections, O1's p orbital along the axis of Vzz holds 1.59 electrons, and the two across it 1.79 each on average; O2's p orbital along the axis of Vzz holds 1.63 electrons, and the two across it 1.75 each on average. These counts move charge from anions to cations, so they compare only between sites with like neighbours, and to about 0.03 electron. In our tests such counts followed large changes of a gradient, but not always those of about 10%.", "Where the asymmetry is near 1, Vzz's sign and axis say little."]}, "run_times": {"this_property": ["r²SCAN single point with electric field gradients (30 atoms, 108 k-points): 11 s on 16 vCPUs (Intel Xeon).", "r²SCAN single point (30 atoms, 108 k-points): 13 s on 16 vCPUs (Intel Xeon).", "Together these used 6.4 vCPU-minutes."]}}